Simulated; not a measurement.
{"formula": "LiLa2Ge4Si2", "space_group": "Cmmm", "property": "relaxed structure and formation energy", "method": {"name": "r²SCAN", "program": "dft", "known_error": "On alloys and other crystals with few anions or none in our tests, it missed measured formation enthalpies by 0.05 eV per atom and volumes by 1.5% on average. Its competing phases and elements may have used one too. Put on one zero, their energies agreed within 0.13 meV per atom in nine of ten, but about one magnetic run in fifty ended in another state."}, "notes": ["The hull is built from a list of measured and predicted phases of these elements, in the same method. Most of those were relaxed by a learned potential and then loosely by DFT, which in a few left the potential's cell as it was.", "The states at the Fermi level are averaged over about 0.1 eV.", "A label such as Ge1 counts that element's sites, in the structure's order.", "Our list of phases has no other structure of this formula, so none was compared."], "values": {"formation_energy_eV_per_atom": -0.417, "energy_above_hull_meV_per_atom": 185, "cohesive_energy_eV_per_atom": 4.23, "band_gap_eV": 0.0, "states_at_fermi_level_per_eV_per_atom": 0.27, "unenhanced_sommerfeld_coefficient_mJ_per_K2_per_mol_of_atoms": 0.64, "density_g_per_cm3": 5.44, "volume_Å3_per_atom": 21.43, "magnetic_order": "none", "dimensions_of_bonding": 3, "is_polar": false, "nearest_neighbours_Å": {"Li–Ge": 2.42, "Si–Si": 2.44, "La–Ge": 3.12}, "neighbours": {"Li": "8 Ge (4 at 2.42 and 4 at 2.50 Å) [cube]", "La": "4 Ge (2 at 3.12 and 2 at 3.18 Å) and 6 Si (4 at 3.19 and 2 at 3.32 Å)", "Ge1": "2 Li at 2.42 Å, 5 Ge (1 at 2.59 and 4 at 2.95 Å) and 2 La at 3.12 Å", "Ge2": "2 Li at 2.50 Å, 5 Ge (1 at 2.60 and 4 at 2.95 Å) and 2 La at 3.18 Å", "Si": "2 Si at 2.44 Å (114° apart) and 6 La (4 at 3.19 and 2 at 3.32 Å)"}, "shortest_distances_of_other_pairs_Å": {"Li–La": 3.66}, "lowest_mixture_of_other_formulas": [{"formula": "LiLaGe2", "space_group": "Pnma", "share_of_atoms": 0.444, "formation_energy_eV_per_atom": -0.783, "structure_is_from": "the Materials Project"}, {"formula": "La6Ge11", "space_group": "P2_1/c", "share_of_atoms": 0.315, "formation_energy_eV_per_atom": -0.808, "structure_is_from": "the Materials Project"}, {"formula": "Si", "share_of_atoms": 0.222}, {"formula": "Ge", "share_of_atoms": 0.018}], "energy_above_that_mixture_meV_per_atom": 185}, "measured": ["Measured at an unlisted temperature: a = 4.146 Å, b = 21.067 Å and c = 4.370 Å (Stetskiv et al., Acta Crystallographica C, 2012; COD 2018565). The relaxed volume is 1.1% larger. In the measured cell, the relaxed fractional coordinates put every atom within 0.14 Å of its measured place. One Ge atom's nearest Ge in the measured crystal lies at 2.38 Å, and in the relaxed one those two lie 2.60 Å apart. One Si atom's 2 nearest Si in the measured crystal lie at a mean of 2.58 Å, and in the relaxed one the same atoms lie at a mean of 2.44 Å. Either the calculation or the measurement may be at fault, since published coordinates are often much less sure than the cell.", "Measured: volume 21.21 Å³/atom (293 K, diffraction)."], "structure": {"cell": {"a": 4.083, "b": 22.161, "c": 4.263}, "sites": [["Li", "2a", 0, 0, 0], ["La", "4i", 0, 0.1652, 0], ["Ge", "4i", 0, 0.4415, 0], ["Ge", "4j", 0, 0.0587, 0.5], ["Si", "4j", 0, 0.28, 0.5]], "relaxed_in": "r²SCAN", "before_relaxation": {"source": "a measured one from the Crystallography Open Database", "space_group": "Cmmm", "cell": {"a": 4.146, "b": 21.067, "c": 4.37}, "sites": [["Li", "2a", 0, 0, 0], ["La", "4i", 0, 0.1654, 0], ["Ge", "4i", 0, 0.4433, 0], ["Ge", "4j", 0, 0.0565, 0.5], ["Si", "4j", 0, 0.2865, 0.5]]}}, "notes_on_the_results": {"notes": ["DFT reaches this structure both by itself and after a learned potential has taken the relaxation's first steps. No distortion of lower symmetry was looked for, except any that an order of spins or orbitals brings, so the crystal may be unstable against one.", "The formation energy is relative to bcc Li, double hcp La, diamond Ge and diamond Si.", "The relaxed crystal is itself among the listed phases, and the Materials Project or the COD lists a sample in its space group.", "No moments survive from a start with parallel spins."]}, "run_times": {"relaxation_and_ground_state": ["r²SCAN single point, 5 runs (9 atoms): from 11 s (60 k-points, spin-polarised) to 24 s (480 k-points) on 4 vCPUs (AMD EPYC), summing to 72 s.", "r²SCAN relaxation, 2 runs (9 atoms): 15 s (480 k-points, 4 steps) and 17 s (243 k-points, 6 steps) on 16 vCPUs (AMD EPYC).", "r²SCAN relaxation (9 atoms, 80 k-points, 5 steps): 11 s on 4 vCPUs (AMD EPYC).", "r²SCAN single point with band energies (9 atoms, 240 k-points, bands at 254 k-points): 11 s on 16 vCPUs (AMD EPYC).", "Together these used 17 vCPU-minutes."]}}